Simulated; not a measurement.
{"formula": "Li2NpSe3", "space_group": "Cmmm", "property": "Bader charges", "method": {"name": "r²SCAN, with Bader's analysis of the density", "program": "our DFT code", "known_error": "In our tests on over 100 crystals, our DFT code's and VASP's mean charges of an element differed by 0.01 e in the median, and by about 0.3 e at most, in perchlorates, where our DFT code's match a calculation with all the electrons."}, "notes": ["Sites are numbered by element in the order of the structure's list, and are given only where an element's atoms differ by 0.05 e or more.", "A Bader charge is not an oxidation state: in a salt it's usually smaller, and in an alloy it also counts how the atoms share the space.", "Our own script averages the atoms' charges, and gives any maximum of the density on a bond between two like atoms of a non-metal or metalloid to those atoms.", "The values leave out spin–orbit coupling.", "The remaining notes are on the crystal's structure and ground state.", "A partly filled 5f shell has several states in r²SCAN, and a calculation can end in one that is up to 0.1 eV per atom above the lowest, with another gap and another ranking of the magnetic orders.", "The ground state's moments on neptunium are the spins alone, without the orbital moments that spin–orbit coupling brings. The real moments on neptunium, and their order, may be quite different, or they may vanish.", "r²SCAN puts the filled 5f levels of neptunium too high and the empty ones too low, so the real gap may be much wider than r²SCAN's.", "r²SCAN can choose the wrong magnetic order, or give one to a crystal that really has none."], "values": {"mean_charges_e": {"Li": 0.9, "Np": 1.93, "Se": -1.24}, "charges_of_unlike_sites_e": {"Se1": -1.34, "Se2": -1.19}, "mean_basin_volumes_Å3": {"Li": 4.1, "Np": 20.2, "Se": 40.0}}, "structure": {"cell": {"a": 5.666, "b": 12.508, "c": 4.189}, "sites": [["Li", "4i", 0, 0.1388, 0], ["Np", "2c", 0.5, 0, 0.5], ["Se", "2d", 0, 0, 0.5], ["Se", "4i", 0, 0.3502, 0]], "relaxed_in": "r²SCAN", "starting_structure": "a calculated one, made by putting other elements into a structure from the Materials Project or the Crystallography Open Database and relaxing it with the learned potential PET-OMat"}, "ground_state": {"method": "r²SCAN", "program": "our DFT code", "energy_above_hull_meV_per_atom": 14, "magnetic_order": "antiferromagnetic"}, "notes_on_the_results": {"notes": ["The remaining notes are on the crystal's structure and ground state.", "The crystal lies 14 meV per atom above another structure of this formula, one from Alexandria in space group Fddd."]}, "run_times": {"this_property": ["Our DFT code, r²SCAN single point with Bader charges (12 atoms, 140 k-points, spin-polarised): 33 s on 16 vCPUs (AMD EPYC)."]}}